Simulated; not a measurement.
{"formula": "CaAg(SO4)2", "space_group": "P-1", "property": "orbital make-up of the electronic states", "method": {"name": "r²SCAN, with Löwdin's projections of the states", "program": "our DFT code", "known_error": "In our tests on 61 crystals, our DFT code and VASP agreed within 0.05 eV on a centre and 1 point on a share nine times in ten, but another choice of orbitals often changes a share by 10 to 60% of itself, and typically moves a centre by 0.1 eV, or by 0.3 for an early metal's d and 0.7 for a metal's p."}, "notes": ["Our DFT code projects the states on free atoms' orbitals, made orthogonal by Löwdin's method, and our own script averages over energy, so counts and shares are approximate.", "A shell's centre is the mean energy of the middle 80% of its filled states, over all its element's atoms, and its marks are the means around their 10% and 90% points. Its count includes its share of the bonds, so a formally empty shell has one too.", "What a shell has below the lowest energy that is counted, as in the 2s bands of N, O and F, is left out, so its count can be short.", "Energies are from the valence-band top, and states are counted down to −12 eV. A shell may have gaps between its marks, so its centre is a mean and needn't be a level. Weight in a distant band can pull a mark far out, and the centre too.", "The shares of the highest filled and the lowest empty state are means over any states that are degenerate with them. Those within 0.3 eV can differ, since a flatter band nearby can outweigh that state.", "The rest of the states lies in shells that aren't named, such as most elements' outer s, or in no orbital, as between the atoms. Most metals' empty p shells aren't projected on, so their neighbours' counts and shares take in part of that weight.", "The empty d shell of Ca is projected on for the shares, and not for the counts.", "The d shell of Ca is wide enough to take in part of the neighbours' states, so its weight in the filled states can be too high.", "The remaining notes are on the crystal's structure and ground state.", "r²SCAN can choose the wrong magnetic order, or give one to a crystal that really has none."], "caution": "The crystal's structure or ground state is in some doubt; see the notes after the results.", "values": {"filled_shells": {"Ag 4d": {"electrons_per_atom": 9.4, "centre_eV": -2.72, "lower_mark_eV": -4.9, "upper_mark_eV": -1.3}, "S 3p": {"electrons_per_atom": 1.2, "centre_eV": -6.52, "lower_mark_eV": -7.2, "upper_mark_eV": -4.0}, "O 2p": {"electrons_per_atom": 4.9, "centre_eV": -3.33, "lower_mark_eV": -7.2, "upper_mark_eV": -0.8}}, "shares_within_0.3_eV_of_the_valence_band_top_percent": {"O 2p": 66, "Ag 4d": 30, "Ca 3d": 1, "the rest": 3}, "shares_within_0.3_eV_of_the_conduction_band_bottom_percent": {"O 2p": 49, "Ag 4d": 46, "S 3p": 1, "the rest": 4}, "shares_of_the_highest_filled_state_percent": {"O 2p": 68, "Ag 4d": 28, "the rest": 3}, "shares_of_the_lowest_empty_state_percent": {"O 2p": 47, "Ag 4d": 47, "S 3p": 1, "the rest": 5}}, "structure": {"cell": {"a": 5.144, "b": 5.374, "c": 6.623, "alpha": 77.95, "beta": 69.29, "gamma": 68.61}, "sites": [["Ag", "1a", 0, 0, 0], ["Ca", "1g", 0, 0.5, 0.5], ["S", "2i", 0.4022, 0.871, 0.3057], ["O", "2i", 0.2674, 0.2357, 0.7689], ["O", "2i", 0.2905, 0.7503, 0.1799], ["O", "2i", 0.2971, 0.7714, 0.5326], ["O", "2i", 0.3071, 0.162, 0.2645]], "relaxed_in": "r²SCAN", "starting_structure": "a calculated one from the Alexandria database"}, "ground_state": {"method": "r²SCAN", "program": "our DFT code", "energy_above_hull_meV_per_atom": 36, "magnetic_order": "antiferromagnetic", "kind_of_order_is_decided_in_this_method": false}, "notes_on_the_results": {"notes": ["The remaining notes are on the crystal's structure and ground state.", "The crystal's relaxation began in space group P-3m1 with 12 atoms in the primitive cell, and didn't keep that symmetry.", "The magnetic order is undecided, since the states that were compared may fill their orbitals differently.", "Against the structure on which the magnetic orders were first compared, the lowest one's relaxation strains the crystal by up to 6.4% and shifts atoms by up to 0.27 Å.", "Without a U, the gap in r²SCAN of a compound with moments on an open d shell can be several times too narrow."]}, "run_times": {"this_property": ["Our DFT code, r²SCAN single point with density of states, 2 runs (24 atoms, 100 k-points, 630-point k-mesh for the density of states, spin-polarised): 2.5 min each on 16 vCPUs (AMD EPYC).", "Of these, the runs added for the analysis of the shells (methods run: r²SCAN) used 39 vCPU-minutes.", "Of these, the runs added for the analysis of the band edges (methods run: r²SCAN) used 40 vCPU-minutes.", "A calculation may also rest on runs that weren't added for it."]}}